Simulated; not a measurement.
{"formula": "CrSb2", "space_group": "Pnnm", "property": "the paramagnet's gap, local moments and mass enhancement, from its d electrons' repulsion", "method": {"name": "DFT+DMFT, starting from the crystal as relaxed in r²SCAN", "program": "w2dynamics 1.1.5; Quantum ESPRESSO 7.5; TRIQS 4.0.2", "settings": {"double_counting": "fixed", "kelvin": 600, "anion_u": true}, "run_in": "r²SCAN+DMFT at 600 K with a fixed double counting", "by_quantity": ["band gap: r²SCAN+DMFT at 600 K with a fixed double counting, paramagnetic"], "in_general": "Dynamical mean-field theory solves open d shells' density–density repulsion by quantum Monte Carlo, without magnetic order, spin–orbit coupling or correlations between atoms. It starts from DFT, with a fixed U lowering anions' p levels. U is from linear response (±0.5 eV), and J 70% of the atom's. Gaps are mostly within 1 eV of measurement (Fe₂O₃'s is nearly doubled), γ within about threefold. Some Mott insulators stay metallic. Its bands are r²SCAN's, or PBEsol's if that loop fails, lets a d count run away or loses a high spin. In our tests its gaps on r²SCAN's and PBEsol's bands differed by up to about 0.8 eV, either way. On r²SCAN's its γ was lower in 9 of 10 metals, typically by 15%, and so further below measurement in 8. On r²SCAN's bands over a third of the high-spin oxides of Mn, Fe and Co didn't settle, and so got no values. On PBEsol's, the fluoride MnF₂'s gap is 2 to 4 eV too narrow. Quantum ESPRESSO gives the bands and U. TRIQS gives the orbitals and lattice sums, and w2dynamics the Monte Carlo, which TRIQS repeats. Our own scripts run the loop, fit the self-energy, and derive gaps, masses and γ.", "caveats": ["Hund's coupling, the double counting and the use of a U on anions were chosen here to suit measured gaps, masses and heat capacities, perhaps including this crystal's."]}, "notes": ["DFT+DMFT of the paramagnet at 600 K, by w2dynamics and TRIQS on Quantum ESPRESSO's r²SCAN bands without spin (with a GGA's pseudopotentials). The p levels are lowered by a fixed U, from linear response in other compounds: 2 eV on Sb. The d shells have U from linear response in PBEsol and J at 70% of the free atom's: 4.4 and 0.70 eV for Cr. The double counting is fixed at the bands' own d counts, which holds the shells near those, in place of the density's feedback."], "structure": {"cell": {"a": 6.085, "b": 6.952, "c": 3.323}, "sites": [["Cr", "2a", 0, 0, 0], ["Sb", "4g", 0.1767, 0.3648, 0]], "relaxed_in": "r²SCAN", "starting_structure": "a measured one from the Crystallography Open Database"}, "values": {"paramagnet's_state_by_DMFT_(insulator_semimetal_bad_metal_damped_metal_or_Fermi_liquid)": "bad metal", "paramagnet's_gap_by_DMFT_in_eV": 0, "magnetic_ions'_share_of_the_states_at_the_poorer_edge_of_the_gap_by_DMFT_taken_as_0_if_there_is_no_gap_or_a_wide_band_sets_it_in_%": 0, "mass_enhancement_by_DMFT": null, "electronic_heat_capacity_coefficient_γ_by_DMFT_per_formula_unit_in_mJ/(mol_K²)": null, "paramagnet's_largest_lasting_local_moment_along_one_axis_by_DMFT_in_μB": 3.3, "largest_instantaneous_local_moment_along_one_axis_by_DMFT_in_μB": 3.52}, "notes_on_the_results": {"notes": ["The paramagnet has no gap. Within a few kT of the Fermi level it has 0.37 states per eV per atom, against 1.47 in the bands. Those states are 57% Cr d. It is a bad metal: at 600 K, electrons in 4 of Cr's d orbitals scatter off their moments too strongly to form quasiparticles, so no mass is given.", "Cr's d shell holds 5.17 electrons with its share of the bonds (5.19 in the bands), and that number fluctuates by ±0.81. Electrons in each orbital: eg 1.12; t₂g 1.03; t₂g 1.00; t₂g 1.02; eg 1.01.", "Cr's moment is 3.52 μB at any instant, as a root mean square along one axis, and 3.28 μB of that lasts rather than being screened. Independent electrons with these occupations would have 1.58 μB at any instant. Its d states peak at about −1.6 and +1.0 eV from the Fermi level. Its orbitals mix with each other more than the method allows for. Peaks that lie over 1 eV away are rough, and may merge. A broad band may give none, though it holds many states. A lasting moment is the square root of the spin's correlation over an imaginary time of ħ/2kT. In a Fermi liquid it shrinks on cooling, and under about 0.15 μB it can't be told from zero."]}, "run_times": {"this_calculation": ["Quantum ESPRESSO, DFPT@PBEsol linear-response Hubbard U with its ground state (6 atoms, 1 perturbed atom, coarse k- and q-meshes): 98 s on 16 vCPUs (AMD EPYC)."]}}